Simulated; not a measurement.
{"series": "Responses to fields and strains: Hf0.5Zr0.5O2 with 2 X on cation sites and 1 uncompensated anion vacancy, in a cell of 32 formula units, stress-free", "what_changes": "the element X", "about": "These values are gathered from the members' own records, and the series may have further members that aren't given here. A pair of members is compared in the methods that have both. The methods disagree on it if two put it in opposite orders, each by more than any stated margin, and it's otherwise too close to tell if one is within that margin. Signs are counted likewise. A percentage is null where the mean size is within the margin. Agreement between methods doesn't show that they're right.", "quantities": [{"quantity": "the polar phase's mean static permittivity", "methods_and_checks": ["DFT, for one domain at 0 K, from structures that the learned potential PET-MAD proposed. Each functional has its own relaxations. Against measurements, the static permittivity of stress-free cells in r²SCAN+rVV10 had errors of −31 to +145% (8 values) in HfO2 and its alloys and −11 to +27% (6 values) in ZrO2 and its alloys."], "members": [{"member": "Si", "note": "In r²SCAN and HSE06 the polar cell lies 26 to 27% of the way from the pure phase to the tetragonal phase, so its piezoelectric constants can be far from an undistorted one's.", "r²SCAN+rVV10": 25.7, "r²SCAN": 26.8, "PBEsol": 27.2, "LDA": 25.8, "HSE06": 26.0}, {"member": "Ge", "r²SCAN+rVV10": 24.0, "r²SCAN": 24.4, "PBEsol": 26.0, "LDA": 25.0, "HSE06": 23.4}, {"member": "Sn", "r²SCAN+rVV10": 23.3, "r²SCAN": 24.2, "PBEsol": 24.7, "LDA": 23.3, "HSE06": 23.4}], "agreement": {"margin": 0.3, "all methods": {"on_each_member's_sign": {"agree": 3, "disagree": 0}, "on_each_pair's_order": {"agree": 2, "disagree": 0, "too_close_to_tell": 1}}, "r²SCAN against r²SCAN+rVV10": {"on_each_member's_sign": {"agree": 3, "disagree": 0}, "on_each_pair's_order": {"agree": 2, "disagree": 0, "too_close_to_tell": 1}, "mean_difference": 0.8, "mean_absolute_difference_as_percent_of_the_mean_size": 3.3, "mean_absolute_difference_in_changes_between_members_as_percent_of_their_mean_size": 29.2}, "PBEsol against r²SCAN+rVV10": {"on_each_member's_sign": {"agree": 3, "disagree": 0}, "on_each_pair's_order": {"agree": 3, "disagree": 0}, "mean_difference": 1.63, "mean_absolute_difference_as_percent_of_the_mean_size": 6.7, "mean_absolute_difference_in_changes_between_members_as_percent_of_their_mean_size": 25.0}, "LDA against r²SCAN+rVV10": {"on_each_member's_sign": {"agree": 3, "disagree": 0}, "on_each_pair's_order": {"agree": 3, "disagree": 0}, "mean_difference": 0.367, "mean_absolute_difference_as_percent_of_the_mean_size": 1.5, "mean_absolute_difference_in_changes_between_members_as_percent_of_their_mean_size": 41.7}, "HSE06 against r²SCAN+rVV10": {"on_each_member's_sign": {"agree": 3, "disagree": 0}, "on_each_pair's_order": {"agree": 2, "disagree": 0, "too_close_to_tell": 1}, "mean_difference": -0.0667, "mean_absolute_difference_as_percent_of_the_mean_size": 1.4, "mean_absolute_difference_in_changes_between_members_as_percent_of_their_mean_size": 37.5}}}, {"quantity": "the polar phase's e33, in C/m²", "methods_and_checks": ["DFT, for one domain at 0 K, from structures that the learned potential PET-MAD proposed. Each functional has its own relaxations. Signs are for an axis along the polarisation, as counted from the fluorite structure. This quantity wasn't checked against measurements in HfO2 or ZrO2."], "members": [{"member": "Si", "note": "In r²SCAN and HSE06 the polar cell lies 26 to 27% of the way from the pure phase to the tetragonal phase, so its piezoelectric constants can be far from an undistorted one's.", "r²SCAN+rVV10": -1.51, "r²SCAN": -1.66, "PBEsol": -1.47, "LDA": -1.43, "HSE06": -1.86}, {"member": "Ge", "r²SCAN+rVV10": -1.65, "r²SCAN": -1.49, "PBEsol": -1.59, "LDA": -1.74, "HSE06": -1.43}, {"member": "Sn", "r²SCAN+rVV10": -1.51, "r²SCAN": -1.4, "PBEsol": -1.41, "LDA": -1.57, "HSE06": -1.39}], "agreement": {"margin": 0.015, "all methods": {"on_each_member's_sign": {"agree": 3, "disagree": 0}, "on_each_pair's_order": {"agree": 1, "disagree": 2}}, "r²SCAN against r²SCAN+rVV10": {"on_each_member's_sign": {"agree": 3, "disagree": 0}, "on_each_pair's_order": {"agree": 1, "disagree": 1, "too_close_to_tell": 1}, "mean_difference": 0.04, "mean_absolute_difference_as_percent_of_the_mean_size": 9.0, "mean_absolute_difference_in_changes_between_members_as_percent_of_their_mean_size": 221.4}, "PBEsol against r²SCAN+rVV10": {"on_each_member's_sign": {"agree": 3, "disagree": 0}, "on_each_pair's_order": {"agree": 2, "disagree": 0, "too_close_to_tell": 1}, "mean_difference": 0.0667, "mean_absolute_difference_as_percent_of_the_mean_size": 4.3, "mean_absolute_difference_in_changes_between_members_as_percent_of_their_mean_size": 42.9}, "LDA against r²SCAN+rVV10": {"on_each_member's_sign": {"agree": 3, "disagree": 0}, "on_each_pair's_order": {"agree": 2, "disagree": 0, "too_close_to_tell": 1}, "mean_difference": -0.0233, "mean_absolute_difference_as_percent_of_the_mean_size": 4.9, "mean_absolute_difference_in_changes_between_members_as_percent_of_their_mean_size": 121.4}, "HSE06 against r²SCAN+rVV10": {"on_each_member's_sign": {"agree": 3, "disagree": 0}, "on_each_pair's_order": {"agree": 1, "disagree": 1, "too_close_to_tell": 1}, "mean_difference": -0.00333, "mean_absolute_difference_as_percent_of_the_mean_size": 14.8, "mean_absolute_difference_in_changes_between_members_as_percent_of_their_mean_size": 407.1}}}, {"quantity": "the polar phase's d33 with its plane clamped, in pm/V", "methods_and_checks": ["DFT, for one domain at 0 K, from structures that the learned potential PET-MAD proposed. Each functional has its own relaxations. Signs are for an axis along the polarisation, as counted from the fluorite structure. This quantity wasn't checked against measurements in HfO2 or ZrO2."], "members": [{"member": "Si", "note": "In r²SCAN and HSE06 the polar cell lies 26 to 27% of the way from the pure phase to the tetragonal phase, so its piezoelectric constants can be far from an undistorted one's. The polar phase's softest strain has a modulus of 33 GPa in r²SCAN+rVV10, 18 GPa in r²SCAN, 30 GPa in PBEsol, 41 GPa in LDA and 5 GPa in HSE06, so the constants d that involve it are uncertain.", "r²SCAN+rVV10": -4.74, "r²SCAN": -6.71, "PBEsol": -5.02, "LDA": -4.25, "HSE06": -15.24}, {"member": "Ge", "r²SCAN+rVV10": -4.54, "r²SCAN": -4.09, "PBEsol": -4.52, "LDA": -4.75, "HSE06": -3.83}, {"member": "Sn", "r²SCAN+rVV10": -4.04, "r²SCAN": -3.77, "PBEsol": -3.93, "LDA": -4.25, "HSE06": -3.67}], "agreement": {"margin": 0.05, "all methods": {"on_each_member's_sign": {"agree": 3, "disagree": 0}, "on_each_pair's_order": {"agree": 1, "disagree": 1, "too_close_to_tell": 1}}, "r²SCAN against r²SCAN+rVV10": {"on_each_member's_sign": {"agree": 3, "disagree": 0}, "on_each_pair's_order": {"agree": 3, "disagree": 0}, "mean_difference": -0.417, "mean_absolute_difference_as_percent_of_the_mean_size": 20.2, "mean_absolute_difference_in_changes_between_members_as_percent_of_their_mean_size": 345.7}, "PBEsol against r²SCAN+rVV10": {"on_each_member's_sign": {"agree": 3, "disagree": 0}, "on_each_pair's_order": {"agree": 3, "disagree": 0}, "mean_difference": -0.05, "mean_absolute_difference_as_percent_of_the_mean_size": 3.1, "mean_absolute_difference_in_changes_between_members_as_percent_of_their_mean_size": 55.7}, "LDA against r²SCAN+rVV10": {"on_each_member's_sign": {"agree": 3, "disagree": 0}, "on_each_pair's_order": {"agree": 1, "disagree": 1, "too_close_to_tell": 1}, "mean_difference": 0.0233, "mean_absolute_difference_as_percent_of_the_mean_size": 6.8, "mean_absolute_difference_in_changes_between_members_as_percent_of_their_mean_size": 100.0}, "HSE06 against r²SCAN+rVV10": {"on_each_member's_sign": {"agree": 3, "disagree": 0}, "on_each_pair's_order": {"agree": 3, "disagree": 0}, "mean_difference": -3.14, "mean_absolute_difference_as_percent_of_the_mean_size": 86.9, "mean_absolute_difference_in_changes_between_members_as_percent_of_their_mean_size": 1601.4}}}, {"quantity": "the tetragonal phase's mean static permittivity", "methods_and_checks": ["DFT, for one domain at 0 K, from structures that the learned potential PET-MAD proposed. Each functional has its own relaxations. Against measurements, the static permittivity of stress-free cells in r²SCAN+rVV10 had errors of −31 to +145% (8 values) in HfO2 and its alloys and −11 to +27% (6 values) in ZrO2 and its alloys."], "members": [{"member": "Si", "note": "In every method the tetragonal cell has distorted with the cell's own period, and only 65 to 69% of the Hf and Zr that could have eight bonds keep them. That can halve its permittivity. In r²SCAN+rVV10 the tetragonal cell would deform if it were wholly free, so its permittivity is only that of a held cell. The other methods weren't tested for that.", "PBEsol": 61.7, "LDA": 48.6, "HSE06": 45.0}, {"member": "Ge", "note": "In r²SCAN+rVV10, r²SCAN and HSE06 the tetragonal cell has distorted with the cell's own period, and only 38 to 69% of the Hf and Zr that could have eight bonds keep them. That can halve its permittivity. The other methods are in a less distorted form.", "r²SCAN+rVV10": 42.5, "r²SCAN": 52.5, "PBEsol": 48.3, "LDA": 41.9, "HSE06": 27.3}, {"member": "Sn", "note": "In r²SCAN and HSE06 the tetragonal cell has distorted with the cell's own period, and only 72 to 76% of the Hf and Zr that could have eight bonds keep them. That can halve its permittivity. The other methods are in a less distorted form.", "r²SCAN+rVV10": 56.9, "r²SCAN": 54.1, "PBEsol": 55.7, "LDA": 48.1, "HSE06": 51.9}]}, {"quantity": "the monoclinic phase's mean static permittivity", "methods_and_checks": ["DFT, for one domain at 0 K, from structures that the learned potential PET-MAD proposed. Each functional has its own relaxations. Against measurements, the static permittivity of stress-free cells in r²SCAN+rVV10 had errors of −31 to +145% (8 values) in HfO2 and its alloys and −11 to +27% (6 values) in ZrO2 and its alloys."], "members": [{"member": "Si", "r²SCAN+rVV10": 18.4, "r²SCAN": 18.8, "PBEsol": 19.3, "LDA": 18.7, "HSE06": 18.2}, {"member": "Ge", "r²SCAN+rVV10": 18.4, "r²SCAN": 18.7, "PBEsol": 19.4, "LDA": 18.5, "HSE06": 18.0}, {"member": "Sn", "r²SCAN+rVV10": 19.2, "r²SCAN": 19.5, "PBEsol": 20.2, "LDA": 19.2, "HSE06": 18.8}], "agreement": {"margin": 0.2, "all methods": {"on_each_member's_sign": {"agree": 3, "disagree": 0}, "on_each_pair's_order": {"agree": 2, "disagree": 0, "too_close_to_tell": 1}}, "r²SCAN against r²SCAN+rVV10": {"on_each_member's_sign": {"agree": 3, "disagree": 0}, "on_each_pair's_order": {"agree": 2, "disagree": 0, "too_close_to_tell": 1}, "mean_difference": 0.333, "mean_absolute_difference_as_percent_of_the_mean_size": 1.8, "mean_absolute_difference_in_changes_between_members_as_percent_of_their_mean_size": 12.5}, "PBEsol against r²SCAN+rVV10": {"on_each_member's_sign": {"agree": 3, "disagree": 0}, "on_each_pair's_order": {"agree": 2, "disagree": 0, "too_close_to_tell": 1}, "mean_difference": 0.967, "mean_absolute_difference_as_percent_of_the_mean_size": 5.2, "mean_absolute_difference_in_changes_between_members_as_percent_of_their_mean_size": 12.5}, "LDA against r²SCAN+rVV10": {"on_each_member's_sign": {"agree": 3, "disagree": 0}, "on_each_pair's_order": {"agree": 2, "disagree": 0, "too_close_to_tell": 1}, "mean_difference": 0.133, "mean_absolute_difference_as_percent_of_the_mean_size": 0.7, "mean_absolute_difference_in_changes_between_members_as_percent_of_their_mean_size": 37.5}, "HSE06 against r²SCAN+rVV10": {"on_each_member's_sign": {"agree": 3, "disagree": 0}, "on_each_pair's_order": {"agree": 2, "disagree": 0, "too_close_to_tell": 1}, "mean_difference": -0.333, "mean_absolute_difference_as_percent_of_the_mean_size": 1.8, "mean_absolute_difference_in_changes_between_members_as_percent_of_their_mean_size": 25.0}}}]}